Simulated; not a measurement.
{"formula": "LiIn", "space_group": "Fd-3m", "property": "sound speeds, the Debye temperature, and rough estimates of the thermal conductivity", "method": {"name": "Christoffel's equation for sound, starting from the crystal as relaxed in rVV10", "program": "VASP 6.6.1", "in_general": "The elastic constants, from strained cells in the ground state's own method, give the speeds and the Debye temperature. Cahill's model gives the conductivity of a glass, and Slack's formula a rough one for the crystal, with no scattering calculated and the anharmonicity guessed from Poisson's ratio. In our test on 51 measured crystals, with r²SCAN's elastic constants, Slack's was typically off by a factor of 2.6, either way. The ground state's own program gives the stresses. Our own scripts fit the elastic constants to them, and apply the published formulas."}, "caution": "Some of these results are doubtful; see the notes after them.", "values": {"longitudinal_sound_speed_of_a_polycrystal_in_km/s": null, "shear_sound_speed_of_a_polycrystal_in_km/s": null, "Debye_mean_of_the_sound_speeds_in_km/s": null, "highest_sound_speed_in_any_direction_in_km/s": null, "lowest_sound_speed_in_any_direction_in_km/s": null, "acoustic_impedance_of_a_polycrystal_in_MRayl": null, "Debye_temperature_from_the_elastic_constants_in_K": null, "least_lattice_thermal_conductivity_at_300_K_by_Cahill's_model_in_W/(m_K)": null, "lattice_thermal_conductivity_at_300_K_by_Slack's_formula_in_W/(m_K)": null}, "structure": {"origin_choice": 2, "cell": {"a": 6.944}, "sites": [["Li", "8a", 0.125, 0.125, 0.125], ["In", "8b", 0.375, 0.375, 0.375]], "relaxed_in": "rVV10", "starting_structure": "a measured one from the Crystallography Open Database"}, "notes_on_the_results": {"notes": ["Sound, from the elastic constants by VASP's rVV10: there are no speeds to give.", "Elastic constants in GPa (atoms relaxed under strains of about 2%): C₁₁ = 29.6, C₁₂ = 32.0, C₄₄ = 19.4.", "The crystal is mechanically unstable, and has no moduli: a strain in the proportions ε₁ = ε₂ = −0.5, ε₃ = 1 lowers its energy. That strain's stiffness is so near zero that a small error could reverse this."]}, "run_times": {"this_calculation": ["The learned potential PET-OMat, finite-difference Hessian to precondition DFT's relaxation, 2 runs (4 atoms): 11 s each on 4 vCPUs (AMD EPYC).", "VASP, rVV10 relaxation in a fixed cell for the elastic constants, 2 runs (4 atoms, 15×15×15 k-mesh, 3 steps): 5.3 to 5.7 min each on 16 vCPUs (AMD EPYC).", "Together these used 3.0 vCPU-hours."]}}